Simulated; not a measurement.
{"formula": "Ba2Si", "space_group": "Pnma", "property": "doping limits", "method": {"name": "r²SCAN supercells of the charged native defects, at one k-point, corrected for their size, and set against HSE06's band edges", "program": "VASP 6.6.1, with our DFT code for the band edges and the permittivity, and pydefect 0.10.1 for the correction", "known_error": "Where two crystals' limits differed by 0.75 eV or more, the one with the lower value had reached the higher measured carrier density in 26 of 26 p-type pairs, mostly against three oxides, and 36 of 47 n-type ones, and in wide gaps the limits can be too hopeful by 0.7 eV or more."}, "notes": ["A limit is the Fermi level at which the first of these native defects costs nothing, and says nothing of whether a dopant dissolves or is shallow."], "caution": "The crystal's structure or ground state is in some doubt; see the notes after the results.", "structure": {"cell": {"a": 8.465, "b": 5.411, "c": 10.121}, "sites": [["Ba", "4c", 0.0189, 0.25, 0.1715], ["Ba", "4c", 0.1464, 0.25, 0.5835], ["Si", "4c", 0.2492, 0.25, 0.9003]], "relaxed_in": "r²SCAN", "starting_structure": "a calculated one from the Materials Project"}, "values": {"host_band_gap_eV": 0.3, "p_type_limit_above_valence_band_eV": -0.13, "n_type_limit_below_conduction_band_eV": -0.81, "growth_for_these_limits": "the best for each doping"}, "ground_state": {"method": "r²SCAN", "program": "our DFT code", "energy_above_hull_meV_per_atom": 0, "magnetic_order": "none"}, "notes_on_the_results": {"notes": ["The limits are from vacancies of Ba and Si; interstitial Ba and Si; the antisites Si on Ba and Ba on Si. Net charges are in brackets, with any spin. With its electrons paired, each is taken at its usual charges, or, if it has none, at growing charges of both signs, up to one that is too great for it, and beyond 4 only as far as its ions' full charges lead. Unpaired electrons are tried where one of those states has a level for them. A listed state needn't be the defect's stable one anywhere in the gap, and at a high charge may include carriers that the host traps beside it. The supercell has 48 atoms, and its images lie 13.2 Å apart. There, at one mean-value k-point, away from Γ, VASP relaxed 82 defect structures with PBEsol, and then, with r²SCAN, each defect's best at each charge that it held. A relaxation stops, often at its first step in the second functional, once it is predicted to gain under 4 meV more in the first or 8 meV in the second, and that gain is counted. One that runs out of steps may have up to 50 meV left. The size correction (after Kumagai and Oba) uses a static permittivity of 26 to 39 by axis, from our DFT code's perturbation theory with r²SCAN. That functional gives this crystal a direct gap of only 0.16 eV, so the permittivity is a rough one, from a coarse k-mesh that avoids the points of high symmetry.", "Aligned by the mean electrostatic potential, HSE06's valence-band top lies 0.18 eV below r²SCAN's, and its conduction-band bottom level with r²SCAN's, whose gap is 0.13 eV with the supercell's settings. The chemical potentials are bounded by the crystal's competing phases, calculated in our DFT code with r²SCAN at 0 K. Any lower form of its own formula is ignored.", "p-type limit: −0.13 eV, counted from the valence-band top into the gap, and so inside the band. Only with the Fermi level there would the Si vacancy (2+) cost nothing. By HSE06's edges that is too near the edge to tell whether p-type doping is hindered. This is in the growth that favours p-type doping most, with chemical potentials, counted from the elements at 0 K, of −0.27 eV for Ba and −0.81 eV for Si, in equilibrium with solid Ba₃Si₂ (structure by analogy). The limit depends on how stable solid Ba₃Si₂ really is, for which only a predicted structure was used.", "In that growth, with the Fermi level at the valence-band top, the formation energies, in the order in which the donors would pin it, are 0.26 eV for the Si vacancy (2+), 0.62 eV for the Si vacancy (3+, spin 1/2), 1.89 eV for Ba on Si (5+, spin 1/2), 1.65 eV for Ba on Si (4+), 0.95 eV for interstitial Si (2+), 2.86 eV for Ba on Si (6+), 1.45 eV for Si on Ba (2+), 1.49 eV for interstitial Ba (2+), 1.89 eV for Ba on Si (2+, spin 1), 1.09 eV for interstitial Si (+, spin 1/2) and 1.64 eV for Si on Ba (+, spin 1/2). Where a defect costs more at a greater charge, by these energies it never takes that charge with the Fermi level in the gap. Around the Si vacancy (2+), its 7 nearest Ba (at first 3.32 to 3.60 Å away) move by up to 0.2 Å outwards and 0.1 Å inwards.", "n-type limit: −0.81 eV, counted from the conduction-band bottom into the gap, and so inside the band. Only with the Fermi level there would the Ba vacancy (2−) cost nothing. This is in the growth that favours n-type doping most, with chemical potentials, counted from the elements at 0 K, of 0.00 eV for Ba and −1.35 eV for Si, in equilibrium with elemental Ba.", "In that growth, with the Fermi level at the conduction-band bottom, the formation energies, in the order in which the acceptors would pin it, are 1.62 eV for the Ba vacancy (2−), 3.52 eV for Si on Ba (4−), 2.09 eV for interstitial Si (2−), 3.17 eV for Si on Ba (3−, spin 1/2), 3.00 eV for Si on Ba (2−), 3.14 eV for Ba on Si (2−), 1.99 eV for interstitial Si (−, spin 1/2), 2.58 eV for Ba on Si (−, spin 1/2) and 2.84 eV for Si on Ba (−, spin 1/2). Where a defect costs more at a greater charge, by these energies it never takes that charge with the Fermi level in the gap. Around the Ba vacancy (2−), its 5 nearest Si (at first 3.37 to 4.07 Å away) move about 0.25 Å outwards, and its 5 nearest Ba (at first 3.93 to 4.07 Å away) move about 0.3 Å inwards.", "The Si vacancy (4+), interstitial Si (4+), interstitial Si (3+), Si on Ba (4+) and Si on Ba (3+) are left out, since each doesn't hold that charge here, and takes electrons from the valence band or from distant atoms. Ba on Si (3+), Ba on Si (+), the Si vacancy (4−), the Si vacancy (2−), the Si vacancy (3−), the Si vacancy (−), interstitial Si (4−), interstitial Si (3−), Si on Ba (6−), Si on Ba (5−), Ba on Si (4−) and Ba on Si (3−) are left out, since each doesn't hold that charge here, and gives electrons to the conduction band or to distant atoms. Whether a defect holds a charge was tested only in PBEsol or r²SCAN, so a state that is left out might be held with the Fermi level between r²SCAN's band edge and HSE06's. The p-type limit lies beyond r²SCAN's own band edge, so such a state could pin the Fermi level sooner. A hole or an electron in a wide orbital that is made of a band's own states is taken to move with that band's edge from r²SCAN to HSE06. The formation energies above include that change, which is 0.18 eV for the Si vacancy (3+, spin 1/2), 0.36 eV for Ba on Si (6+) and −0.01 eV for Ba on Si (−, spin 1/2). Far inside a band, a charge state that wasn't calculated can form first. So may one that the defect doesn't hold at the band's edge. Such a limit can therefore be too hopeful, by up to about 1 eV.", "The remaining notes are on the crystal's structure and ground state.", "In r²SCAN, a gap as narrow as this crystal's is often half the real one, or less."]}, "run_times": {"this_property": ["Our DFT code, r²SCAN single point, 2 runs (12 atoms): 10 s (24 k-points) and 18 s (90 k-points) on 4 vCPUs (Intel Xeon).", "Our DFT code, HSE06 single point with band energies, 2 runs (12 atoms, 32 k-points): 69 s (bands at 2 k-points) and 92 s (bands at 4 k-points) on 32 vCPUs (Intel Xeon).", "Our DFT code, r²SCAN single point with band energies (12 atoms, 54 k-points, bands at 4 k-points): 15 s on 4 vCPUs (Intel Xeon).", "Our DFT code, r²SCAN DFPT permittivity and Born charges with their ground state (12 atoms, 24 k-points): 3.1 min on 16 vCPUs (Intel Xeon).", "Our DFT code, r²SCAN DFPT Γ-point phonons with their ground state (12 atoms, 24 k-points): 5.2 min on 16 vCPUs (Intel Xeon).", "pydefect, finite-size charge corrections, 105 runs: 2 to 3 s each on 4 vCPUs, summing to 3.8 min.", "Its runs, timed or not, include those on the perfect crystal, and any on an element, but not those behind its hull of competing phases."]}}